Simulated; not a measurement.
{"formula": "SmPuN2Br", "space_group": "P2_1/m", "property": "refractive index and optical absorption", "method": {"name": "r²SCAN by independent particles, moved to HSE06's gap, without excitons, local fields, phonons or spin–orbit coupling", "program": "Our DFT code (and our DFT code for the ground state's spin–orbit coupling)", "known_error": "We have no test on magnets or with 4f electrons held in the core, and in our tests on 54 other crystals with direct gaps over 1.2 eV, it missed the refractive index measured below the gap by 3% on average."}, "notes": ["Spin–orbit coupling, which is left out, splits a partly filled f shell, and may change the gap and this spectrum markedly.", "The onsets share the error of HSE06's gap. We have no test on such magnets, and in our tests on four magnetic dioxides of actinides HSE06 missed the measured gap by 0.3 eV on average.", "The remaining notes are on the crystal's structure and ground state.", "Sm is calculated as trivalent, with its 4f electrons held in the core, so their moment and levels are left out. Its PAW file is pslibrary's, regenerated with an added f projector that was set by agreement with VASP.", "Sm's empty 4f level may really lie below the conduction band, and narrow the gap.", "A partly filled 5f shell has several states in r²SCAN, and a calculation can end in one that is up to 0.1 eV per atom above the lowest, with another gap and another ranking of the magnetic orders.", "r²SCAN puts the filled 5f levels of plutonium too high and the empty ones too low, so the real gap may be much wider than r²SCAN's, as it was by 1.5 to 2 eV in our tests of three dioxides.", "r²SCAN can choose the wrong magnetic order, or give one to a crystal that really has none."], "caution": "The crystal's structure or ground state is in some doubt; see the notes after the results.", "values": {"refractive_index_at_long_wavelengths": 2.56, "electronic_permittivity": 6.6, "refractive_index_at_589_nm": 2.63, "refractive_index_at_589_nm_by_polarisation": {"along b": 2.89, "at 32° from a": 2.37, "at 13° from c": 2.63}, "birefringence_at_long_wavelengths": 0.59, "birefringence_at_589_nm": 0.521, "abbe_number": null, "onset_of_direct_absorption_at_1_per_μm_eV": 1.81, "onset_above_band_gap_eV": 0.14, "onset_of_direct_absorption_at_10_per_μm_eV": 1.84, "direct_absorption_at_589_nm_per_μm": 21, "efficiency_of_an_ideal_solar_cell_0.5_μm_thick_by_direct_absorption_percent": 24.4}, "structure": {"cell": {"a": 7.048, "b": 4.176, "c": 7.798, "beta": 108.68}, "sites": [["Sm", "2e", 0.153, 0.25, 0.4189], ["Pu", "2e", 0.1549, 0.25, 0.9241], ["N", "2e", 0.9514, 0.25, 0.0913], ["N", "2e", 0.9984, 0.25, 0.6407], ["Br", "2e", 0.5289, 0.25, 0.283]], "relaxed_in": "r²SCAN", "starting_structure": "a calculated one from the Alexandria database"}, "ground_state": {"method": "r²SCAN", "program": "Our DFT code, and our DFT code for spin–orbit coupling", "energy_above_hull_meV_per_atom": 1, "magnetic_order_without_4f_moments": "antiferromagnetic", "kind_of_order_is_decided_in_this_method": false}, "notes_on_the_results": {"notes": ["Every transition is moved up by 1.07 eV, which makes the least direct gap 1.81 eV, as in HSE06. The band gap in HSE06 is 1.67 eV, and without phonons nothing is absorbed between the two.", "The transition across r²SCAN's least direct gap is weak: its Kane energy 2|p|²/m is 0.06 eV, as a mean over polarisations. Several states lie at each end, and the Kane energy is summed over those at one end. No transition at that point up to 3.0 eV higher has a mean Kane energy of 1 eV. But absorption is strong just above that gap, so the transition across the least direct gap doesn't describe the edge.", "The polarisations' onsets lie close together: their spread, from where one reaches 1 per μm to where all do, is 0.01 eV.", "Up to 9 eV, the mean ε₂, smoothed by 0.1 eV, has peaks of 5.4 at 2.0 eV, 4.0 at 2.6 eV, 4.7 at 5.6 eV and 5.8 at 8.3 eV.", "Light of 589 nm lies above the direct gap, so the index there is the real part of a complex one, which we haven't tested and which can change fast with the wavelength. The mean index doesn't rise from 656 nm to 486, where it is 3.16 and 2.64, so it has no Abbe number.", "The mean indices, the absorption, its onsets and the efficiency are from n and k averaged over the three principal polarisations, whose permittivities are the eigenvalues of the complex tensor. The electronic permittivity is the mean of those eigenvalues in the static limit, and so needn't be the mean index squared. At 589 nm the three polarisations have indices of 2.40, 2.62 and 2.89, and coefficients 4πk/λ of 3.8, 14 and 44 per μm. The principal polarisations aren't all linear here, so their indices differ from those of linear ones, which give the birefringence. Where the polarisations differ much, a real film or powder can be far from their mean, depending on its grains' size and orientation.", "Sunlight (AM1.5G) offers 23.2 mA/cm² above the band gap of 1.67 eV, of which a film 500 nm thick on a mirror, with no reflection at its front, absorbs 19.3 by direct transitions. With only the radiative loss of a perfect absorber with that gap, a film's efficiency would be 24.4%. That is as uncertain as the absorption near the edge.", "The shift exceeds the gap that it corrects, so the strength of the absorption near the edge is uncertain. Where that absorption is strong, the index is uncertain too, even at long wavelengths. In a magnet one shift for all transitions is crude, and those within an ion's own shell, which colour many such crystals, are missing. With Pu, spin–orbit coupling could lower the edge by anything from almost nothing to about 1.2 eV, and no value from this spectrum is corrected for that. If p, d or f levels of Pu form a band edge, spin–orbit coupling mixes them, which can brighten a weak or forbidden transition, though not one that parity forbids. The 4f electrons of Sm are held in the core, so every transition from or to them is missing, and the real crystal can absorb light below these onsets. r²SCAN misplaces the f levels of Pu, so the transitions from or to them are unreliable.", "The remaining notes are on the crystal's structure and ground state.", "The ground state's moments on plutonium are the spins alone, without the orbital moments that spin–orbit coupling brings. The real moments on plutonium, and their order, may be quite different, or they may vanish.", "The magnetic order is undecided, since the lowest states are too close to rank with confidence.", "The earlier builds can't add it with PAW files that hold 4f electrons in the core. The runs started from the ground state's moments, but not from its filling of the f orbitals, and may have ended in another. The two runs' gaps are 0.61 eV with the coupling and 0.70 eV without it, and the gap that is given adds that change to the ground state's own. The run with the coupling was started afresh, and also from the state without it. The starts ended within 0.1 meV per atom of each other, and the first is given. The spins' common axis was held where it started, and another may be lower in energy."]}, "run_times": {"this_property": ["Our DFT code, HSE06 single point with band energies (20 atoms, 18 k-points, bands at 9 k-points, spin-polarised): 11 min on 16 vCPUs (Intel Xeon).", "Our DFT code, PBEsol+U single point, 2 runs (20 atoms, 6 k-points, spin-polarised): 7 to 13 s each on 4 vCPUs (AMD EPYC).", "Our DFT code, PBEsol+U search for the lowest filling of the orbitals (20 atoms, 6 k-points, spin-polarised, light settings): 38 s on 4 vCPUs (AMD EPYC).", "Our DFT code, HSE06 single point (20 atoms, 18 k-points, spin-polarised): 5.5 min on 16 vCPUs (AMD EPYC).", "Our DFT code, r²SCAN single point with independent-particle optics, 2 runs (20 atoms, 100 k-points, spin-polarised): 56 s (1 k-point for the optics, 97 empty bands) and 53 min (150 empty bands, k·p interpolation between the k-points) on 16 vCPUs (Intel Xeon).", "Together these used 19 vCPU-hours."]}}